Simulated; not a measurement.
{"formula": "MoSi2", "space_group": "I4/mmm", "property": "the elastic constants, and the bulk, shear and Young's moduli", "method": {"name": "small strains, starting from the crystal as relaxed in revTPSS", "program": "VASP 6.6.1", "run_in": "revTPSS", "as_run": ["VASP strained the relaxed crystal, in revTPSS."], "in_general": "The cell is strained slightly along each independent direction, its atoms are relaxed, and the elastic constants are read from the stresses, in the ground state's own method and magnetic order. The moduli are Hill's means for a dense polycrystal at 0 K. They say how a perfect crystal gives at first, and nothing of when it yields or breaks. Our DFT code, VASP or ABINIT gives the forces and stresses, and our own scripts fit the constants to them. Outside our DFT code they also relax the atoms, and they correct VASP's stress for its cutoff."}, "notes": ["VASP strained the relaxed crystal, in revTPSS."], "values": {"bulk_modulus_in_GPa": 225, "shear_modulus_in_GPa": 195, "Young's_modulus_in_GPa": 454}, "structure": {"cell": {"a": 3.187, "c": 7.829}, "sites": [["Mo", "2a", 0, 0, 0], ["Si", "4e", 0, 0, 0.3347]], "relaxed_in": "revTPSS", "starting_structure": "a measured one from the Crystallography Open Database"}, "notes_on_the_results": {"notes": ["Elastic constants in GPa (atoms relaxed under strains of about 2%, x along a and y in the plane of a and b): C₁₁ = 421, C₁₂ = 130, C₁₃ = 98.0, C₃₃ = 537, C₄₄ = 212, C₆₆ = 210.", "A polycrystal, by Hill's mean: bulk modulus 225 GPa, shear modulus 195 GPa, Young's modulus 454 GPa, Poisson's ratio 0.16."]}, "run_times": {"this_calculation": ["The learned potential PET-OMat, finite-difference Hessian to precondition DFT's relaxation, 4 runs (3 atoms): 10 to 14 s each on 4 vCPUs (AMD EPYC), summing to 50 s.", "VASP, revTPSS relaxation in a fixed cell for the elastic constants, 2 runs (3 atoms, 23×23×23 k-mesh, 2 steps): 4.2 to 8.9 min each on 32 vCPUs (AMD EPYC).", "VASP, revTPSS relaxation in a fixed cell for the elastic constants, 2 runs (3 atoms, 23×23×23 k-mesh, 2 steps): 3.6 to 8.8 min each on 16 vCPUs (AMD EPYC).", "Together these used 10 vCPU-hours."]}}